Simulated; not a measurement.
{"formula": "In3Ga11", "space_group": "Immm", "property": "relaxed structure and formation energy", "method": {"name": "r²SCAN", "program": "dft", "known_error": "On alloys and other crystals with few anions or none in our tests, it missed measured formation enthalpies by 0.05 eV per atom and volumes by 1.5% on average. Its competing phases and elements may have used any of our builds. Put on one zero, their energies agreed within 0.13 meV per atom in nine of ten, but about one magnetic run in fifty ended in another state."}, "notes": ["DFT took every step of the relaxation. No distortion of lower symmetry was looked for, except any that an order of spins or orbitals brings, so the crystal may be unstable against one.", "The hull is built from a list of measured and predicted phases of these elements, in the same method. Most of those were relaxed by a learned potential and then loosely by DFT, which in a few left the potential's cell as it was.", "The states at the Fermi level are averaged over about 0.1 eV.", "A label such as In1 counts that element's sites, in the structure's order.", "The formation energy is relative to tetragonal In and α-Ga."], "caution": "Some of these results are doubtful; see the notes after them.", "structure": {"cell": {"a": 4.836, "b": 8.982, "c": 12.975}, "sites": [["In", "2a", 0, 0, 0], ["In", "4i", 0, 0, 0.2737], ["Ga", "2d", 0.5, 0, 0.5], ["Ga", "4h", 0, 0.1536, 0.5], ["Ga", "8l", 0, 0.2892, 0.1454], ["Ga", "8l", 0, 0.357, 0.3528]], "relaxed_in": "r²SCAN", "before_relaxation": {"source": "a calculated one from the Alexandria database", "space_group": "Immm", "cell": {"a": 4.602, "b": 9.793, "c": 13.07}, "sites": [["In", "2a", 0, 0, 0], ["In", "4i", 0, 0, 0.28], ["Ga", "2d", 0.5, 0, 0.5], ["Ga", "4h", 0, 0.1593, 0.5], ["Ga", "8l", 0, 0.2954, 0.1529], ["Ga", "8l", 0, 0.3644, 0.36]]}}, "values": {"formation_energy_eV_per_atom": 0.095, "energy_above_hull_meV_per_atom": 95, "cohesive_energy_eV_per_atom": 2.65, "band_gap_eV": 0.0, "states_at_fermi_level_per_eV_per_atom": 0.39, "unenhanced_sommerfeld_coefficient_mJ_per_K2_per_mol_of_atoms": 0.91, "density_g_per_cm3": 6.55, "volume_Å3_per_atom": 20.13, "magnetic_order": "none", "dimensions_of_bonding": 3, "is_polar": false, "nearest_neighbours_Å": {"Ga–Ga": 2.57, "In–Ga": 3.09}, "neighbours": {"In1": "12 Ga (4 at 3.21 and 8 at 3.34 Å) and 2 In at 3.55 Å", "In2": "14 Ga at 3.09 to 3.37 Å and 1 In at 3.55 Å", "Ga1": "8 Ga (4 at 2.67 and 4 at 2.78 Å)", "Ga2": "9 Ga at 2.64 to 3.11 Å and 2 In at 3.24 Å", "Ga3": "6 Ga (4 at 2.67 to 2.76 and 2 at 3.11 Å) and 4 In (1 at 3.09, 1 at 3.21 and 2 at 3.25 Å)", "Ga4": "5 Ga at 2.57 to 2.76 Å and 5 In (2 at 3.19, 2 at 3.34 and 1 at 3.37 Å)"}, "lowest_mixture_of_other_formulas": [{"formula": "Ga", "share_of_atoms": 0.786}, {"formula": "In", "share_of_atoms": 0.214}], "energy_above_that_mixture_meV_per_atom": 95, "lower_form_from_a_second_start": {"space_group": "Immm", "cell": {"a": 4.129, "b": 10.93, "c": 12.4}, "sites": [["In", "2a", 0, 0, 0], ["In", "4i", 0, 0, 0.3191], ["Ga", "2d", 0.5, 0, 0.5], ["Ga", "4h", 0, 0.2032, 0.5], ["Ga", "8l", 0, 0.2783, 0.146], ["Ga", "8l", 0, 0.3816, 0.3395]]}}, "notes_on_the_results": {"notes": ["Started from a learned potential's guess instead, DFT relaxes the crystal into another form, with space group Immm and 19.99 Å³ per atom, which is 15 meV per atom lower, and which the energy above the hull doesn't count.", "Neighbours in that form: In1 has 12 Ga (8 at 3.15 and 4 at 3.54 Å). In2 has 12 Ga at 3.05 to 3.21 Å. Ga1 has 8 Ga at 3.03 Å and 4 In at 3.05 Å [cuboctahedron]. Ga2 has 8 Ga (4 at 2.75, 2 at 2.79 and 2 at 3.03 Å) and 2 In at 3.16 Å. Ga3 has 8 Ga at 2.65 to 3.36 Å and 3 In (2 at 3.21 and 1 at 3.54 Å). Ga4 has 5 Ga at 2.59 to 2.79 Å and 4 In (2 at 3.13 and 2 at 3.15 Å). The shortest In–In distance is 3.96 Å.", "The other values and the later notes are of the crystal, and not of that form.", "Another structure of this formula, one from Alexandria in space group Immm too but with its atoms arranged differently, lies 7 meV per atom below the crystal. That structure has a formation energy of 0.088 eV per atom and 20.1 Å³ per atom, and is listed with 14 atoms in its primitive cell. On its own mesh of k-points, that structure's gap is zero in r²SCAN.", "No moments survive from a start with parallel spins."]}, "run_times": {"relaxation_and_ground_state": ["The learned potential PET-MAD, first guess at the structure, which DFT may not use (14 atoms): 20 s on 4 vCPUs (AMD EPYC).", "r²SCAN single point, 4 runs (14 atoms): from 15 s (45 k-points, spin-polarised) to 17 s (135 k-points, light settings) on 4 vCPUs (AMD EPYC), summing to 65 s.", "r²SCAN single point, 2 runs (14 atoms, 135 k-points, spin-polarised, light settings): 10 to 11 s each on 16 vCPUs (AMD EPYC).", "r²SCAN relaxation, 6 runs (14 atoms): from 8 s (135 k-points, 2 steps) to 35 s (135 k-points, 20 steps) on 16 vCPUs (AMD EPYC), summing to 2.1 min.", "r²SCAN relaxation (14 atoms, 48 k-points, 7 steps): 21 s on 4 vCPUs (AMD EPYC).", "r²SCAN single point with band energies (14 atoms, 192 k-points, bands at 161 k-points): 18 s on 16 vCPUs (AMD EPYC).", "Together these used 51 vCPU-minutes."]}}